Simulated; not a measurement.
{"series": "Al0.83Sc0.17N with n anion vacancies and n cation vacancies, in a cell of 48 formula units, stress-free", "what_changes": "the number n", "about": "These values are gathered from the members' own records, and the series may have further members that aren't given here. A pair of members is compared in the methods that have both. The methods disagree on it if two put it in opposite orders, each by more than any stated margin, and it's otherwise too close to tell if one is within that margin. Signs are counted likewise. A percentage is null where the mean size is within the margin. Agreement between methods doesn't show that they're right.", "quantities": [{"quantity": "the rock salt phase's energy over the wurtzite phase's, in meV per formula unit", "methods_and_checks": ["DFT, from structures that the learned potential PET-MAD proposed. Each semilocal functional has its own relaxations, and any other method is a single point on those of r²SCAN+rVV10. Rock salt's cations are always quasi-random. The nearest checks against measurements follow, for r²SCAN+rVV10. The dopant's share past which rock salt is lower than wurtzite, against where it first appears in films: 33% off on 4 values (mark 25%). This missed our marks. It's 49% against 35 to 40% in AlScN, 37% against 58% in ZnMgO, and 19% against 30% in AlCrN."], "members": [{"member": "n = 0 (Al40Sc8N48)", "r²SCAN+rVV10": 206.4, "r²SCAN": 250.1, "PBEsol": 118.4, "LDA": 99.6, "HSE06": 204.3}, {"member": "n = 1 (Al39Sc8N47)", "r²SCAN+rVV10": 154.9, "r²SCAN": 196.6, "PBEsol": 73.4, "LDA": 54.1, "HSE06": 154.5}, {"member": "n = 2 (Al38Sc8N46)", "r²SCAN+rVV10": 112.0, "r²SCAN": 152.4, "PBEsol": 37.4, "LDA": 17.7, "HSE06": 114.1}], "agreement": {"margin": 2.0, "all methods": {"on_each_member's_sign": {"agree": 3, "disagree": 0}, "on_each_pair's_order": {"agree": 3, "disagree": 0}}, "r²SCAN against r²SCAN+rVV10": {"on_each_member's_sign": {"agree": 3, "disagree": 0}, "on_each_pair's_order": {"agree": 3, "disagree": 0}, "mean_difference": 41.9, "mean_absolute_difference_as_percent_of_the_mean_size": 26.6, "mean_absolute_difference_in_changes_between_members_as_percent_of_their_mean_size": 3.5}, "PBEsol against r²SCAN+rVV10": {"on_each_member's_sign": {"agree": 3, "disagree": 0}, "on_each_pair's_order": {"agree": 3, "disagree": 0}, "mean_difference": -81.4, "mean_absolute_difference_as_percent_of_the_mean_size": 51.6, "mean_absolute_difference_in_changes_between_members_as_percent_of_their_mean_size": 14.2}, "LDA against r²SCAN+rVV10": {"on_each_member's_sign": {"agree": 3, "disagree": 0}, "on_each_pair's_order": {"agree": 3, "disagree": 0}, "mean_difference": -101.0, "mean_absolute_difference_as_percent_of_the_mean_size": 63.8, "mean_absolute_difference_in_changes_between_members_as_percent_of_their_mean_size": 13.2}, "HSE06 against r²SCAN+rVV10": {"on_each_member's_sign": {"agree": 3, "disagree": 0}, "on_each_pair's_order": {"agree": 3, "disagree": 0}, "mean_difference": -0.133, "mean_absolute_difference_as_percent_of_the_mean_size": 1.0, "mean_absolute_difference_in_changes_between_members_as_percent_of_their_mean_size": 4.4}}}, {"quantity": "the wurtzite phase's gap, in eV", "methods_and_checks": ["DFT, from structures that the learned potential PET-MAD proposed. Each semilocal functional has its own relaxations, and any other method is a single point on those of r²SCAN+rVV10. The gap counts a defect's level. The nearest checks against measurements follow. The HSE06 gap, against AlScN, AlBN, AlYN and ZnMgO films: 12% off on 13 values (mark 10%); the changes are 39% off; 7 of 8 go the right way. This missed our marks."], "members": [{"member": "n = 0 (Al40Sc8N48)", "r²SCAN+rVV10": 4.26, "r²SCAN": 4.28, "PBEsol": 3.74, "LDA": 3.73, "HSE06": 5.16}, {"member": "n = 1 (Al39Sc8N47)", "r²SCAN+rVV10": 1.34, "r²SCAN": 1.39, "PBEsol": 1.08, "LDA": 1.07, "HSE06": 2.06}, {"member": "n = 2 (Al38Sc8N46)", "r²SCAN+rVV10": 1.16, "r²SCAN": 1.23, "PBEsol": 0.93, "LDA": 0.92, "HSE06": 1.83}], "agreement": {"margin": 0.03, "all methods": {"on_each_member's_sign": {"agree": 3, "disagree": 0}, "on_each_pair's_order": {"agree": 3, "disagree": 0}}, "r²SCAN against r²SCAN+rVV10": {"on_each_member's_sign": {"agree": 3, "disagree": 0}, "on_each_pair's_order": {"agree": 3, "disagree": 0}, "mean_difference": 0.0467, "mean_absolute_difference_as_percent_of_the_mean_size": 2.1, "mean_absolute_difference_in_changes_between_members_as_percent_of_their_mean_size": 1.6}, "PBEsol against r²SCAN+rVV10": {"on_each_member's_sign": {"agree": 3, "disagree": 0}, "on_each_pair's_order": {"agree": 3, "disagree": 0}, "mean_difference": -0.337, "mean_absolute_difference_as_percent_of_the_mean_size": 14.9, "mean_absolute_difference_in_changes_between_members_as_percent_of_their_mean_size": 9.4}, "LDA against r²SCAN+rVV10": {"on_each_member's_sign": {"agree": 3, "disagree": 0}, "on_each_pair's_order": {"agree": 3, "disagree": 0}, "mean_difference": -0.347, "mean_absolute_difference_as_percent_of_the_mean_size": 15.4, "mean_absolute_difference_in_changes_between_members_as_percent_of_their_mean_size": 9.4}, "HSE06 against r²SCAN+rVV10": {"on_each_member's_sign": {"agree": 3, "disagree": 0}, "on_each_pair's_order": {"agree": 3, "disagree": 0}, "mean_difference": 0.763, "mean_absolute_difference_as_percent_of_the_mean_size": 33.9, "mean_absolute_difference_in_changes_between_members_as_percent_of_their_mean_size": 7.4}}}, {"quantity": "the barrier to uniform reversal by the layered hexagonal structure, in meV per formula unit", "methods_and_checks": ["DFT, from structures that the learned potential PET-MAD proposed. Each semilocal functional has its own relaxations, and any other method is a single point on those of r²SCAN+rVV10. A barrier is its top over the starting state, so it leaves out the larger climb from any lower structure on the way. Barriers have no measured values. The nearest checks against measurements follow, for r²SCAN+rVV10. The steepest slope of a uniform reversal's energy against its polarisation, in stress-free cells, against alloy films' coercive fields: 4.0 times as large on 9 values (mark 50%). This missed our marks. In clamped AlScN it's 6 times. Films switch by nuclei and moving walls. That slope's relative changes, against those of coercive fields: the changes are 39% off; 12 of 14 go the right way. This met our marks."], "members": [{"member": "n = 0 (Al40Sc8N48)", "r²SCAN+rVV10": 149.4, "r²SCAN": 158.7, "PBEsol": 116.0, "LDA": 111.7, "HSE06": 146.9}, {"member": "n = 1 (Al39Sc8N47)", "r²SCAN+rVV10": 117.0, "r²SCAN": 126.5, "PBEsol": 87.3, "LDA": 82.2, "HSE06": 116.4}, {"member": "n = 2 (Al38Sc8N46)", "r²SCAN+rVV10": 82.4, "r²SCAN": 90.6, "PBEsol": 58.4, "LDA": 54.2, "HSE06": 81.9}], "agreement": {"margin": 2.0, "all methods": {"on_each_member's_sign": {"agree": 3, "disagree": 0}, "on_each_pair's_order": {"agree": 3, "disagree": 0}}, "r²SCAN against r²SCAN+rVV10": {"on_each_member's_sign": {"agree": 3, "disagree": 0}, "on_each_pair's_order": {"agree": 3, "disagree": 0}, "mean_difference": 9.0, "mean_absolute_difference_as_percent_of_the_mean_size": 7.7, "mean_absolute_difference_in_changes_between_members_as_percent_of_their_mean_size": 1.9}, "PBEsol against r²SCAN+rVV10": {"on_each_member's_sign": {"agree": 3, "disagree": 0}, "on_each_pair's_order": {"agree": 3, "disagree": 0}, "mean_difference": -29.0, "mean_absolute_difference_as_percent_of_the_mean_size": 25.0, "mean_absolute_difference_in_changes_between_members_as_percent_of_their_mean_size": 14.0}, "LDA against r²SCAN+rVV10": {"on_each_member's_sign": {"agree": 3, "disagree": 0}, "on_each_pair's_order": {"agree": 3, "disagree": 0}, "mean_difference": -33.6, "mean_absolute_difference_as_percent_of_the_mean_size": 28.9, "mean_absolute_difference_in_changes_between_members_as_percent_of_their_mean_size": 14.2}, "HSE06 against r²SCAN+rVV10": {"on_each_member's_sign": {"agree": 3, "disagree": 0}, "on_each_pair's_order": {"agree": 3, "disagree": 0}, "mean_difference": -1.2, "mean_absolute_difference_as_percent_of_the_mean_size": 1.0, "mean_absolute_difference_in_changes_between_members_as_percent_of_their_mean_size": 3.0}}}, {"quantity": "the barrier on the lowest free path found, in meV per formula unit", "methods_and_checks": ["DFT, from structures that the learned potential PET-MAD proposed. Each semilocal functional has its own relaxations, and any other method is a single point on those of r²SCAN+rVV10. A barrier is its top over the starting state, so it leaves out the larger climb from any lower structure on the way. On a free path the rows of atoms needn't reverse in step, so its barrier depends on the cell's size. The main method is r²SCAN+rVV10. The other methods have only the saddle that is highest in the main one. Barriers have no measured values. The nearest checks against measurements follow, for r²SCAN+rVV10. The steepest slope of a uniform reversal's energy against its polarisation, in stress-free cells, against alloy films' coercive fields: 4.0 times as large on 9 values (mark 50%). This missed our marks. In clamped AlScN it's 6 times. Films switch by nuclei and moving walls. That slope's relative changes, against those of coercive fields: the changes are 39% off; 12 of 14 go the right way. This met our marks."], "members": [{"member": "n = 0 (Al40Sc8N48)", "r²SCAN+rVV10": 76.8, "r²SCAN": 74.0, "PBEsol": 73.8, "LDA": 76.4, "HSE06": 73.7}, {"member": "n = 1 (Al39Sc8N47)", "r²SCAN+rVV10": 65.3, "r²SCAN": 62.5, "PBEsol": 63.2, "LDA": 65.7, "HSE06": 62.4}, {"member": "n = 2 (Al38Sc8N46)", "r²SCAN+rVV10": 49.9, "r²SCAN": 47.2, "PBEsol": 48.6, "LDA": 50.6, "HSE06": 45.6}], "agreement": {"margin": 2.0, "all methods": {"on_each_member's_sign": {"agree": 3, "disagree": 0}, "on_each_pair's_order": {"agree": 3, "disagree": 0}}, "r²SCAN against r²SCAN+rVV10": {"on_each_member's_sign": {"agree": 3, "disagree": 0}, "on_each_pair's_order": {"agree": 3, "disagree": 0}, "mean_difference": -2.77, "mean_absolute_difference_as_percent_of_the_mean_size": 4.3, "mean_absolute_difference_in_changes_between_members_as_percent_of_their_mean_size": 0.4}, "PBEsol against r²SCAN+rVV10": {"on_each_member's_sign": {"agree": 3, "disagree": 0}, "on_each_pair's_order": {"agree": 3, "disagree": 0}, "mean_difference": -2.13, "mean_absolute_difference_as_percent_of_the_mean_size": 3.3, "mean_absolute_difference_in_changes_between_members_as_percent_of_their_mean_size": 6.3}, "LDA against r²SCAN+rVV10": {"on_each_member's_sign": {"agree": 3, "disagree": 0}, "on_each_pair's_order": {"agree": 3, "disagree": 0}, "mean_difference": 0.233, "mean_absolute_difference_as_percent_of_the_mean_size": 0.8, "mean_absolute_difference_in_changes_between_members_as_percent_of_their_mean_size": 4.1}, "HSE06 against r²SCAN+rVV10": {"on_each_member's_sign": {"agree": 3, "disagree": 0}, "on_each_pair's_order": {"agree": 3, "disagree": 0}, "mean_difference": -3.43, "mean_absolute_difference_as_percent_of_the_mean_size": 5.4, "mean_absolute_difference_in_changes_between_members_as_percent_of_their_mean_size": 5.2}}}, {"quantity": "the polarisation that reverses by the layered hexagonal structure, in μC/cm²", "methods_and_checks": ["DFT, from structures that the learned potential PET-MAD proposed. Each semilocal functional has its own relaxations, and any other method is a single point on those of r²SCAN+rVV10. The nearest checks against measurements follow, for r²SCAN+rVV10. The polarisation, against the remanent one of AlScN, AlBN, AlYN, AlGdN, GaScN and ZnMgO films: 7% off on 15 values (mark 10%); the changes are 37% off; 6 of 6 go the right way. This met our marks."], "members": [{"member": "n = 0 (Al40Sc8N48)", "r²SCAN+rVV10": 123.4, "r²SCAN": 123.5, "PBEsol": 122.3, "LDA": 123.8}, {"member": "n = 1 (Al39Sc8N47)", "r²SCAN+rVV10": 115.1, "r²SCAN": 115.3, "PBEsol": 114.0, "LDA": 115.3}, {"member": "n = 2 (Al38Sc8N46)", "r²SCAN+rVV10": 103.3, "r²SCAN": 103.6, "PBEsol": 101.7, "LDA": 102.7}], "agreement": {"margin": 0.3, "all methods": {"on_each_member's_sign": {"agree": 3, "disagree": 0}, "on_each_pair's_order": {"agree": 3, "disagree": 0}}, "r²SCAN against r²SCAN+rVV10": {"on_each_member's_sign": {"agree": 3, "disagree": 0}, "on_each_pair's_order": {"agree": 3, "disagree": 0}, "mean_difference": 0.2, "mean_absolute_difference_as_percent_of_the_mean_size": 0.2, "mean_absolute_difference_in_changes_between_members_as_percent_of_their_mean_size": 1.0}, "PBEsol against r²SCAN+rVV10": {"on_each_member's_sign": {"agree": 3, "disagree": 0}, "on_each_pair's_order": {"agree": 3, "disagree": 0}, "mean_difference": -1.27, "mean_absolute_difference_as_percent_of_the_mean_size": 1.1, "mean_absolute_difference_in_changes_between_members_as_percent_of_their_mean_size": 2.5}, "LDA against r²SCAN+rVV10": {"on_each_member's_sign": {"agree": 3, "disagree": 0}, "on_each_pair's_order": {"agree": 3, "disagree": 0}, "mean_difference": 0.0, "mean_absolute_difference_as_percent_of_the_mean_size": 0.4, "mean_absolute_difference_in_changes_between_members_as_percent_of_their_mean_size": 5.0}}}]}